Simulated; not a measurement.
{"formula": "Mg2Ir3PdSi4", "space_group": "P-4m2", "property": "electric field gradients and quadrupole couplings", "method": {"name": "r²SCAN", "program": "our DFT code", "known_error": "These runs use's own PAW data, which differ from the ground state's."}, "notes": ["The gradients are for atoms at rest. Vzz is the tensor's principal value of largest size. A coupling is the size of eQVzz/h, for the isotope's tabulated quadrupole moment Q (Stone, IAEA, INDC(NDS)-0833, 2021). A site's number counts its element's sites in the structure's order.", "Spin–orbit coupling is left out, which can move the gradients at and beside Ir. In our tests it moved some heavy elements' by next to nothing, and Bi's in Bi₂Se₃ by over half."], "caution": "Some of these results are doubtful; see the notes after them.", "structure": {"cell": {"a": 3.902, "c": 10.341}, "sites": [["Mg", "2g", 0, 0.5, 0.2509], ["Pd", "1a", 0, 0, 0], ["Ir", "1b", 0.5, 0.5, 0], ["Ir", "2g", 0, 0.5, 0.6369], ["Si", "1c", 0.5, 0.5, 0.5], ["Si", "1d", 0, 0, 0.5], ["Si", "2g", 0, 0.5, 0.8642]], "relaxed_in": "r²SCAN", "starting_structure": "a guess, made by putting other elements into a known structure and scaling its cell"}, "values": {"sites": {"Mg": {"Vzz_1e21_V_per_m2": 1.06, "asymmetry": 0.01, "isotope": "25Mg", "quadrupole_coupling_size_MHz": 5.11, "highest_NQR_line_MHz": 1.53}, "Pd": {"Vzz_1e21_V_per_m2": 9.34, "asymmetry": 0.0, "isotope": "105Pd", "quadrupole_coupling_size_MHz": 149, "highest_NQR_line_MHz": 44.7}, "Ir1": {"Vzz_1e21_V_per_m2": 14.6, "asymmetry": 0.0, "Vzz_axis": "along c", "isotope": "191Ir", "quadrupole_coupling_size_MHz": 288, "highest_NQR_line_MHz": 144}, "Ir2": {"Vzz_1e21_V_per_m2": -20.2, "asymmetry": 0.18, "Vzz_axis": "along c (towards a neighbouring Si)", "isotope": "191Ir", "quadrupole_coupling_size_MHz": 399, "highest_NQR_line_MHz": 201}, "Si1": {"Vzz_1e21_V_per_m2": -1.99, "asymmetry": 0.0}, "Si2": {"Vzz_1e21_V_per_m2": -1.84, "asymmetry": 0.0}, "Si3": {"Vzz_1e21_V_per_m2": -4.08, "asymmetry": 0.62}}}, "ground_state": {"method": "r²SCAN", "program": "our DFT code", "energy_above_hull_meV_per_atom": 67, "magnetic_order": "none"}, "notes_on_the_results": {"notes": ["By Löwdin's projections in our DFT code, Ir1's d orbitals hold 8.23 electrons, and dxy + dx²−y² − (dxz + dyz)/2 − dz² is −0.11, with z along the axis of Vzz; Ir2's d orbitals hold 8.27 electrons, and dxy + dx²−y² − (dxz + dyz)/2 − dz² is +0.09, with z along the axis of Vzz. These counts move charge from anions to cations, so they compare only between sites with like neighbours, and to about 0.03 electron. A positive imbalance makes Vzz more positive, but uneven p orbitals, which aren't counted, often outweigh it.", "The gradient at Pd is what is left of large parts that cancel. In our repeats of gradients over 0.3 × 10²¹ V/m² that passed our other checks, our DFT code's and VASP's sizes differed by over a quarter at 3 of 36 sites of Pd.", "The gradient at Ir1 and Ir2 is less sure than the known error says.", "At Mg, Pd, Si1, Si2 and Si3, a coarser mesh of k-points may change the gradient by up to a quarter, or by 0.04 × 10²¹ V/m² where it is small."]}, "run_times": {"this_property": ["Our DFT code, r²SCAN single point with electric field gradients (10 atoms, 2,560 k-points): 2.3 min on 4 vCPUs (Intel Xeon).", "Our DFT code, r²SCAN single point with electric field gradients on a coarser k-mesh as a check (10 atoms, 1,152 k-points): 91 s on 4 vCPUs (Intel Xeon).", "Our DFT code, r²SCAN single point (10 atoms, 588 k-points): 26 s on 4 vCPUs (AMD EPYC).", "Together these used 17 vCPU-minutes."]}}